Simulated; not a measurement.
{"formula": "PbSO4", "space_group": "Pnma", "property": "infrared spectrum", "method": {"name": "r²SCAN, from the harmonic vibrations at Γ and the Born charges", "program": "dft", "known_error": "In our tests of r²SCAN on 200 measured infrared and Raman lines of 41 crystals, half of the frequencies were within 1.6% and nine in ten within 7%, soft ones worst, but no intensity was compared with a measurement."}, "notes": ["By symmetry, the optical modes are 11Ag + 7B1g + 11B2g + 7B3g, seen in Raman spectra alone; 10B1u + 6B2u + 10B3u, seen in infrared spectra alone; and 7Au, seen in neither.", "Only a few kinds of bond are examined in naming a mode's motion, so it may also stretch others.", "The lines are at their harmonic, transverse frequencies, and a negative one is imaginary. Stability away from Γ wasn't calculated. Intensities are areas, averaged over directions and for a mole of the formula as it's written. A relative one has the largest as 100, and is null where symmetry forbids the line. Brackets give the direction of the field that is absorbed. Only the main shares of the kinetic energy are given.", "The values leave out spin–orbit coupling.", "The remaining notes are on the crystal's structure and ground state.", "The gap in r²SCAN is typically 20 to 30% too narrow, by our tests.", "With spin–orbit coupling a gap in r²SCAN is usually too narrow, so it needn't be nearer the real one than the gap without."], "caution": "Some of these results are doubtful; see the notes after them.", "structure": {"cell": {"a": 14.189, "b": 5.238, "c": 4.716}, "sites": [["Pb", "4c", 0.1005, 0.25, 0.2044], ["S", "4c", 0.3651, 0.25, 0.1637], ["O", "4c", 0.27, 0.25, 0.2838], ["O", "4c", 0.3646, 0.25, 0.8505], ["O", "8d", 0.0817, 0.5188, 0.76]], "relaxed_in": "r²SCAN", "starting_structure": "a calculated one from the Materials Project"}, "values": {"infrared_active_lines": 26, "strongest_line_cm-1": 1003, "its_intensity_km_per_mol": 1092, "total_intensity_km_per_mol": 4546, "highest_polar_longitudinal_frequency_cm-1": 1247, "lines": [{"frequency_cm-1": -29, "symmetry": "B2u (∥ b)", "relative_intensity": 3, "raman_active": false, "kinetic_energy": "O 99%", "motion": "turns SO₄ groups"}, {"frequency_cm-1": -22, "symmetry": "Au", "relative_intensity": null, "raman_active": false, "kinetic_energy": "O 70%, Pb 19%"}, {"frequency_cm-1": 13, "symmetry": "B3u (∥ a)", "relative_intensity": 0, "raman_active": false, "kinetic_energy": "Pb 64%, O 24%"}, {"frequency_cm-1": 26, "symmetry": "B3g", "relative_intensity": null, "raman_active": true, "kinetic_energy": "O 65%, Pb 35%", "motion": "turns SO₄ groups"}, {"frequency_cm-1": 30, "symmetry": "B1g", "relative_intensity": null, "raman_active": true, "kinetic_energy": "Pb 68%, O 30%"}, {"frequency_cm-1": 34, "symmetry": "Ag", "relative_intensity": null, "raman_active": true, "kinetic_energy": "Pb 76%, O 16%"}, {"frequency_cm-1": 34, "symmetry": "B2g", "relative_intensity": null, "raman_active": true, "kinetic_energy": "Pb 63%, O 24%"}, {"frequency_cm-1": 37, "symmetry": "B3g", "relative_intensity": null, "raman_active": true, "kinetic_energy": "O 45%, Pb 40%, S 15%"}, {"frequency_cm-1": 41, "symmetry": "Au", "relative_intensity": null, "raman_active": false, "kinetic_energy": "Pb 79%, O 20%", "motion": "stretches Pb–O"}, {"frequency_cm-1": 58, "symmetry": "Ag", "relative_intensity": null, "raman_active": true, "kinetic_energy": "Pb 75%, O 20%"}, {"frequency_cm-1": 62, "symmetry": "B2u (∥ b)", "relative_intensity": 22, "raman_active": false, "kinetic_energy": "O 53%, Pb 29%, S 18%", "motion": "shifts SO₄ groups"}, {"frequency_cm-1": 67, "symmetry": "B2g", "relative_intensity": null, "raman_active": true, "kinetic_energy": "Pb 77%, O 16%"}, {"frequency_cm-1": 76, "symmetry": "B1g", "relative_intensity": null, "raman_active": true, "kinetic_energy": "O 71%, Pb 29%", "motion": "turns SO₄ groups"}, {"frequency_cm-1": 80, "symmetry": "B1u (∥ c)", "relative_intensity": 1, "raman_active": false, "kinetic_energy": "Pb 59%, O 35%"}, {"frequency_cm-1": 82, "symmetry": "B3u (∥ a)", "relative_intensity": 0, "raman_active": false, "kinetic_energy": "O 48%, Pb 33%, S 19%", "motion": "shifts SO₄ groups"}, {"frequency_cm-1": 83, "symmetry": "B3g", "relative_intensity": null, "raman_active": true, "kinetic_energy": "O 61%, Pb 25%"}, {"frequency_cm-1": 87, "symmetry": "B2g", "relative_intensity": null, "raman_active": true, "kinetic_energy": "Pb 44%, O 41%, S 15%"}, {"frequency_cm-1": 94, "symmetry": "B1g", "relative_intensity": null, "raman_active": true, "kinetic_energy": "O 70%, S 28%", "motion": "shifts SO₄ groups"}, {"frequency_cm-1": 95, "symmetry": "B1u (∥ c)", "relative_intensity": 13, "raman_active": false, "kinetic_energy": "Pb 43%, O 39%, S 18%", "motion": "shifts SO₄ groups"}, {"frequency_cm-1": 96, "symmetry": "Ag", "relative_intensity": null, "raman_active": true, "kinetic_energy": "O 46%, Pb 36%, S 18%", "motion": "shifts SO₄ groups"}, {"frequency_cm-1": 100, "symmetry": "Au", "relative_intensity": null, "raman_active": false, "kinetic_energy": "O 81%, S 18%", "motion": "shifts SO₄ groups"}, {"frequency_cm-1": 103, "symmetry": "Ag", "relative_intensity": null, "raman_active": true, "kinetic_energy": "O 65%, S 27%", "motion": "shifts SO₄ groups"}, {"frequency_cm-1": 106, "symmetry": "Au", "relative_intensity": null, "raman_active": false, "kinetic_energy": "O 99%", "motion": "turns SO₄ groups"}, {"frequency_cm-1": 110, "symmetry": "B3u (∥ a)", "relative_intensity": 17, "raman_active": false, "kinetic_energy": "O 53%, Pb 30%, S 18%", "motion": "shifts SO₄ groups"}, {"frequency_cm-1": 117, "symmetry": "B2u (∥ b)", "relative_intensity": 0, "raman_active": false, "kinetic_energy": "O 98%", "motion": "turns SO₄ groups"}, {"frequency_cm-1": 125, "symmetry": "B1g", "relative_intensity": null, "raman_active": true, "kinetic_energy": "O 99%", "motion": "turns SO₄ groups"}, {"frequency_cm-1": 138, "symmetry": "B3g", "relative_intensity": null, "raman_active": true, "kinetic_energy": "O 99%", "motion": "turns SO₄ groups"}, {"frequency_cm-1": 138, "symmetry": "B1u (∥ c)", "relative_intensity": 1, "raman_active": false, "kinetic_energy": "O 55%, Pb 28%, S 17%"}, {"frequency_cm-1": 140, "symmetry": "Ag", "relative_intensity": null, "raman_active": true, "kinetic_energy": "O 92%", "motion": "turns SO₄ groups"}, {"frequency_cm-1": 142, "symmetry": "B2g", "relative_intensity": null, "raman_active": true, "kinetic_energy": "O 87%", "motion": "turns SO₄ groups"}, {"frequency_cm-1": 158, "symmetry": "B3u (∥ a)", "relative_intensity": 5, "raman_active": false, "kinetic_energy": "O 93%", "motion": "turns SO₄ groups"}, {"frequency_cm-1": 183, "symmetry": "B1u (∥ c)", "relative_intensity": 2, "raman_active": false, "kinetic_energy": "O 85%", "motion": "turns SO₄ groups"}, {"frequency_cm-1": 196, "symmetry": "B2g", "relative_intensity": null, "raman_active": true, "kinetic_energy": "O 66%, S 22%", "motion": "shifts SO₄ groups"}, {"frequency_cm-1": 424, "symmetry": "Ag", "relative_intensity": null, "raman_active": true, "kinetic_energy": "O 100%", "motion": "bends SO₄ groups"}, {"frequency_cm-1": 426, "symmetry": "B1u (∥ c)", "relative_intensity": 0, "raman_active": false, "kinetic_energy": "O 99%", "motion": "bends SO₄ groups"}, {"frequency_cm-1": 427, "symmetry": "B2g", "relative_intensity": null, "raman_active": true, "kinetic_energy": "O 100%", "motion": "bends SO₄ groups"}, {"frequency_cm-1": 437, "symmetry": "B3u (∥ a)", "relative_intensity": 0, "raman_active": false, "kinetic_energy": "O 100%", "motion": "bends SO₄ groups"}, {"frequency_cm-1": 441, "symmetry": "B2u (∥ b)", "relative_intensity": 0, "raman_active": false, "kinetic_energy": "O 99%", "motion": "bends SO₄ groups"}, {"frequency_cm-1": 442, "symmetry": "Au", "relative_intensity": null, "raman_active": false, "kinetic_energy": "O 100%", "motion": "bends SO₄ groups"}, {"frequency_cm-1": 445, "symmetry": "B3g", "relative_intensity": null, "raman_active": true, "kinetic_energy": "O 99%", "motion": "bends SO₄ groups"}, {"frequency_cm-1": 446, "symmetry": "B1g", "relative_intensity": null, "raman_active": true, "kinetic_energy": "O 100%", "motion": "bends SO₄ groups"}, {"frequency_cm-1": 585, "symmetry": "Ag", "relative_intensity": null, "raman_active": true, "kinetic_energy": "O 75%, S 25%", "motion": "bends SO₄ groups"}, {"frequency_cm-1": 585, "symmetry": "B3u (∥ a)", "relative_intensity": 6, "raman_active": false, "kinetic_energy": "O 74%, S 26%", "motion": "bends SO₄ groups"}, {"frequency_cm-1": 586, "symmetry": "B2g", "relative_intensity": null, "raman_active": true, "kinetic_energy": "O 76%, S 24%", "motion": "bends SO₄ groups"}, {"frequency_cm-1": 589, "symmetry": "B1u (∥ c)", "relative_intensity": 8, "raman_active": false, "kinetic_energy": "O 76%, S 24%", "motion": "bends SO₄ groups"}, {"frequency_cm-1": 596, "symmetry": "B2u (∥ b)", "relative_intensity": 12, "raman_active": false, "kinetic_energy": "O 74%, S 26%", "motion": "bends SO₄ groups"}, {"frequency_cm-1": 598, "symmetry": "Au", "relative_intensity": null, "raman_active": false, "kinetic_energy": "O 75%, S 25%", "motion": "bends SO₄ groups"}, {"frequency_cm-1": 599, "symmetry": "B3g", "relative_intensity": null, "raman_active": true, "kinetic_energy": "O 75%, S 25%", "motion": "bends SO₄ groups"}, {"frequency_cm-1": 600, "symmetry": "B1g", "relative_intensity": null, "raman_active": true, "kinetic_energy": "O 75%, S 25%", "motion": "bends SO₄ groups"}, {"frequency_cm-1": 611, "symmetry": "B2g", "relative_intensity": null, "raman_active": true, "kinetic_energy": "O 77%, S 23%", "motion": "bends SO₄ groups"}, {"frequency_cm-1": 613, "symmetry": "B3u (∥ a)", "relative_intensity": 4, "raman_active": false, "kinetic_energy": "O 75%, S 25%", "motion": "bends SO₄ groups"}, {"frequency_cm-1": 619, "symmetry": "Ag", "relative_intensity": null, "raman_active": true, "kinetic_energy": "O 77%, S 23%", "motion": "bends SO₄ groups"}, {"frequency_cm-1": 624, "symmetry": "B1u (∥ c)", "relative_intensity": 5, "raman_active": false, "kinetic_energy": "O 79%, S 21%", "motion": "bends SO₄ groups"}, {"frequency_cm-1": 974, "symmetry": "B3u (∥ a)", "relative_intensity": 3, "raman_active": false, "kinetic_energy": "O 97%", "motion": "stretches S–O symmetrically"}, {"frequency_cm-1": 975, "symmetry": "B2g", "relative_intensity": null, "raman_active": true, "kinetic_energy": "O 98%", "motion": "stretches S–O symmetrically"}, {"frequency_cm-1": 979, "symmetry": "B1u (∥ c)", "relative_intensity": 3, "raman_active": false, "kinetic_energy": "O 98%", "motion": "stretches S–O symmetrically"}, {"frequency_cm-1": 979, "symmetry": "Ag", "relative_intensity": null, "raman_active": true, "kinetic_energy": "O 98%", "motion": "stretches S–O symmetrically"}, {"frequency_cm-1": 1003, "symmetry": "B2u (∥ b)", "relative_intensity": 100, "raman_active": false, "kinetic_energy": "O 56%, S 44%", "motion": "stretches S–O antisymmetrically"}, {"frequency_cm-1": 1004, "symmetry": "Au", "relative_intensity": null, "raman_active": false, "kinetic_energy": "O 56%, S 44%", "motion": "stretches S–O antisymmetrically"}, {"frequency_cm-1": 1017, "symmetry": "B3g", "relative_intensity": null, "raman_active": true, "kinetic_energy": "O 56%, S 44%", "motion": "stretches S–O antisymmetrically"}, {"frequency_cm-1": 1017, "symmetry": "B1g", "relative_intensity": null, "raman_active": true, "kinetic_energy": "O 55%, S 45%", "motion": "stretches S–O antisymmetrically"}, {"frequency_cm-1": 1079, "symmetry": "B3u (∥ a)", "relative_intensity": 42, "raman_active": false, "kinetic_energy": "O 59%, S 41%", "motion": "stretches S–O antisymmetrically"}, {"frequency_cm-1": 1081, "symmetry": "Ag", "relative_intensity": null, "raman_active": true, "kinetic_energy": "O 58%, S 42%", "motion": "stretches S–O antisymmetrically"}, {"frequency_cm-1": 1084, "symmetry": "B2g", "relative_intensity": null, "raman_active": true, "kinetic_energy": "O 58%, S 42%", "motion": "stretches S–O antisymmetrically"}, {"frequency_cm-1": 1094, "symmetry": "B1u (∥ c)", "relative_intensity": 79, "raman_active": false, "kinetic_energy": "O 57%, S 43%", "motion": "stretches S–O antisymmetrically"}, {"frequency_cm-1": 1148, "symmetry": "Ag", "relative_intensity": null, "raman_active": true, "kinetic_energy": "O 55%, S 45%", "motion": "stretches S–O antisymmetrically"}, {"frequency_cm-1": 1154, "symmetry": "B1u (∥ c)", "relative_intensity": 4, "raman_active": false, "kinetic_energy": "O 55%, S 45%", "motion": "stretches S–O antisymmetrically"}, {"frequency_cm-1": 1159, "symmetry": "B3u (∥ a)", "relative_intensity": 84, "raman_active": false, "kinetic_energy": "O 56%, S 44%", "motion": "stretches S–O antisymmetrically"}, {"frequency_cm-1": 1247, "symmetry": "B2g", "relative_intensity": null, "raman_active": true, "kinetic_energy": "O 57%, S 43%", "motion": "stretches S–O antisymmetrically"}]}, "ground_state": {"method": "r²SCAN", "program": "dft", "energy_above_hull_meV_per_atom": 33, "magnetic_order": "none"}, "notes_on_the_results": {"notes": ["The second strongest line, at 1159 cm⁻¹, is 84% as strong as the strongest, so a small error could make them change places.", "The Born charges, as means over directions and each element's atoms, are 3.43 for Pb, 3.89 for S and −1.83 for O. A line's dipole needn't follow from the mean Born charges, since their principal values run from −3.44 to −0.80 for O.", "The lowest vibration at Γ, at 29i cm⁻¹, is too near zero to tell whether the crystal would distort.", "The remaining notes are on the crystal's structure and ground state.", "The crystal's relaxation moved far from the starting structure.", "The crystal lies 33 meV per atom above another structure of this formula, a measured one (COD 9015524) in space group Pnma too but with its atoms arranged differently."]}, "run_times": {"this_property": ["r²SCAN DFPT Γ-point phonons, permittivity and Born charges with their ground state (24 atoms, 32 k-points, further k-points of its own for the field's response): 55 s on 16 vCPUs (AMD EPYC)."]}}